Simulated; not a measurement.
{"formula": "Ba2SrZn2Ga2", "space_group": "R-3m", "property": "magnetic ground state among collinear orders", "method": {"name": "r²SCAN+rVV10", "program": "dft", "known_error": "On metals with no moment on V to Ni or in an f shell in our tests, it told rightly whether a magnet has a net moment or is an antiferromagnet in 4 of 7, gave moments to 7 of 18 that have no magnetic order, and made weak magnets' moments several times too large. Its competing phases and elements may have used any of our builds. Put on one zero, their energies agreed within 0.13 meV per atom in nine of ten, but about one magnetic run in fifty ended in another state."}, "notes": ["The moments are spins alone, and a site's is that within a sphere whose radius is about 0.4 of its atom's shortest bond.", "The polarisation is averaged over about 0.1 eV.", "r²SCAN+rVV10 can give a metal moments that are too large, or that the real one lacks, and can choose the wrong order."], "caution": "Some of these results are doubtful; see the notes after them.", "structure": {"cell": {"a": 4.567, "c": 37.383}, "sites": [["Ba", "6c", 0, 0, 0.1131], ["Sr", "3a", 0, 0, 0], ["Zn", "6c", 0, 0, 0.387], ["Ga", "6c", 0, 0, 0.2775]], "relaxed_in": "r²SCAN+rVV10", "starting_structure": "a calculated one from the Alexandria database"}, "values": {"magnetic_order": "ferromagnetic", "kind_of_order_is_decided_in_this_method": false, "net_moment_μB_per_formula_unit": 0.3, "magnetisation_T": 0.016, "site_moments_μB": {"Ga": -0.05}, "spin_polarisation_at_fermi_level_percent": 49, "list_of_orders": [{"order": "parallel spins", "energy_meV_per_magnetic_atom": 0}, {"order": "no moments", "energy_meV_per_magnetic_atom": 51}]}, "ground_state": {"method": "r²SCAN+rVV10", "program": "dft", "energy_above_hull_meV_per_atom": 24}, "notes_on_the_results": {"notes": ["By their coarse meshes of k-points, the list's energies can be several meV off.", "The magnetic order is undecided, since no order with opposed spins was tried. The values are for parallel spins.", "This is the lowest state found from two collinear starts. The list's distances and energies, per Ga, are from rougher runs with fewer k-points, on the structure relaxed from parallel spins. With the two compared states relaxed and with the full k-points, the best other state lies 21 meV per Ga higher."]}}